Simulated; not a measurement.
{"formula": "Ce2IrIn8", "space_group": "P4/mmm", "property": "a calculation that gave no result", "of": {"calculation": "magnetocrystalline anisotropy", "settings": {"functional": "r2SCAN", "self-consistent": false}}, "method": {"name": "magnetocrystalline anisotropy, for the crystal as relaxed in r²SCAN", "program": "dft"}, "notes": ["The remaining notes are on the crystal's structure and ground state.", "r²SCAN leaves the 4f electron of trivalent Ce at the Fermi level, which can make an insulator a metal. A partly filled 4f shell has several states in r²SCAN, and a calculation can end in one that is up to 0.1 eV per atom above the lowest.", "r²SCAN can give a metal moments that are too large, or that the real one lacks, and can choose the wrong order."], "structure": {"cell": {"a": 4.705, "c": 12.192}, "sites": [["Ce", "2g", 0, 0, 0.3063], ["Ir", "1a", 0, 0, 0], ["In", "2e", 0, 0.5, 0.5], ["In", "2h", 0.5, 0.5, 0.3057], ["In", "4i", 0, 0.5, 0.1204]], "relaxed_in": "r²SCAN", "starting_structure": "a measured one from the Crystallography Open Database"}, "ground_state": {"method": "r²SCAN", "program": "dft", "energy_above_hull_meV_per_atom": 0, "magnetic_order": "antiferromagnetic"}, "notes_on_the_results": {"notes": ["The anisotropy is not settled, since the spins' response to spin–orbit coupling could not be solved."]}, "run_times": {"this_calculation": ["r²SCAN single point with force-theorem magnetic anisotropy, stopped by an error (22 atoms, 64 k-points, spin-polarised): 89 s on 16 vCPUs (AMD EPYC)."]}}